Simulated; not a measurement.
{"formula": "CaHgBr2", "space_group": "R-3m", "property": "electric field gradients and quadrupole couplings", "method": {"name": "r²SCAN+rVV10", "program": "dft", "known_error": "These runs use's own PAW data, which differ from the ground state's."}, "notes": ["The gradients are for atoms at rest. Vzz is the tensor's principal value of largest size. A coupling is the size of eQVzz/h, for the isotope's tabulated quadrupole moment Q (Stone, IAEA, INDC(NDS)-0833, 2021).", "Spin–orbit coupling is left out, which can move the gradients at and beside Hg. In our tests it moved some heavy elements' by next to nothing, and Bi's in Bi₂Se₃ by over half.", "We haven't compared a gradient at Hg with measurement, so the known error doesn't cover it.", "The remaining notes are on the crystal's structure and ground state.", "The gap of a halide in r²SCAN+rVV10 is typically 25 to 35% too narrow, by our tests.", "With spin–orbit coupling a gap in r²SCAN+rVV10 is usually too narrow, so it needn't be nearer the real one than the gap without."], "values": {"sites": {"Ca": {"Vzz_1e21_V_per_m2": 0.47, "asymmetry": 0.0, "isotope": "43Ca", "quadrupole_coupling_size_MHz": 0.462, "highest_NQR_line_MHz": 0.099}, "Hg": {"Vzz_1e21_V_per_m2": 0.4, "asymmetry": 0.0, "Vzz_axis": "along c", "isotope": "201Hg", "quadrupole_coupling_size_MHz": 3.76, "highest_NQR_line_MHz": 1.88}, "Br": {"Vzz_1e21_V_per_m2": -0.91, "asymmetry": 0.0, "isotope": "79Br", "quadrupole_coupling_size_MHz": 6.81, "highest_NQR_line_MHz": 3.41}}}, "structure": {"cell": {"a": 4.152, "c": 27.581}, "sites": [["Ca", "3a", 0, 0, 0], ["Hg", "3b", 0, 0, 0.5], ["Br", "6c", 0, 0, 0.2755]], "relaxed_in": "r²SCAN+rVV10", "starting_structure": "a calculated one from the Alexandria database"}, "ground_state": {"method": "r²SCAN+rVV10", "program": "dft", "energy_above_hull_meV_per_atom": 98, "magnetic_order": "none"}, "notes_on_the_results": {"notes": ["The remaining notes are on the crystal's structure and ground state.", "The crystal's relaxation began in space group C2/m with 4 atoms in the primitive cell, and ended within 0.03 Å of the higher symmetry of space group R-3m."]}, "run_times": {"this_property": ["r²SCAN+rVV10 single point with electric field gradients (4 atoms, 288 k-points): 14 s on 4 vCPUs (Intel Xeon)."]}}